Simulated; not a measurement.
{"formula": "Li2NiO2", "space_group": "P-3m1", "property": "refractive index and optical absorption", "method": {"name": "r²SCAN+U by independent particles, moved to HSE06's gap, without excitons, local fields, phonons or spin–orbit coupling", "program": "dft", "known_error": "We have no test on magnets, and in our tests on 54 other crystals with direct gaps over 1.2 eV, it missed the refractive index measured below the gap by 3% on average."}, "notes": ["In a magnet one shift for all transitions is crude, and those within an ion's own shell, which colour many such crystals, are missing.", "The onsets share the error of HSE06's gap. In our tests on 44 magnetic insulators of 3d metals, HSE06 missed the measured gap, mostly an edge of absorption, by 0.7 eV on average, and was usually too wide.", "The remaining notes are on the crystal's structure and ground state.", "In our tests on oxides of divalent Mn or Ni, the gap in r²SCAN with a U was mostly too narrow, by up to 1.8 eV.", "r²SCAN+U can choose the wrong magnetic order, or give one to a crystal that really has none."], "values": {"refractive_index_at_long_wavelengths": 1.84, "electronic_permittivity": 3.38, "refractive_index_at_589_nm": 1.87, "refractive_index_at_589_nm_by_polarisation": {"across c": 1.87, "along c": 1.86}, "birefringence_at_long_wavelengths": 0.01, "birefringence_at_589_nm": 0.011, "abbe_number": 40, "onset_of_direct_absorption_at_1_per_μm_eV": 5.34, "onset_above_band_gap_eV": 0.16, "onset_of_direct_absorption_at_10_per_μm_eV": 5.53, "direct_absorption_at_589_nm_per_μm": 0, "efficiency_of_an_ideal_solar_cell_0.5_μm_thick_by_direct_absorption_percent": 0.0}, "structure": {"cell": {"a": 3.089, "c": 5.026}, "sites": [["Li", "2d", "1/3", "2/3", 0.3582], ["Ni", "1a", 0, 0, 0], ["O", "2d", "1/3", "2/3", 0.7652]], "relaxed_in": "r²SCAN+U (U = 2.4 eV on Ni)", "starting_structure": "a calculated one from the Materials Project"}, "ground_state": {"method": "r²SCAN+U", "program": "dft", "energy_above_hull_meV_per_atom": 0, "magnetic_order": "antiferromagnetic"}, "notes_on_the_results": {"notes": ["Every transition is moved up by 1.27 eV, which makes the least direct gap 5.34 eV, as in HSE06. The band gap in HSE06 is 5.18 eV, and without phonons nothing is absorbed between the two.", "The transition across r²SCAN+U's least direct gap is forbidden or nearly so: its Kane energy 2|p|²/m is under 0.01 eV. The first transition at that point whose mean Kane energy is 1 eV or more lies 2.25 eV higher.", "The polarisations' onsets lie close together: their spread, from where one reaches 1 per μm to where all do, is 0.03 eV.", "Up to 12 eV, the mean ε₂, smoothed by 0.1 eV, has peaks of 3.3 at 6.1 eV, 2.7 at 7.6 eV and 3.6 at 9.2 eV."]}, "run_times": {"this_property": ["HSE06 single point with band energies (10 atoms, 72 k-points, bands at 3 k-points, spin-polarised): 8 s on 16 vCPUs (AMD EPYC).", "r²SCAN+U single point with independent-particle optics (10 atoms, 588 k-points, 69 bands, k·p interpolation between the k-points, spin-polarised): 60 s on 4 vCPUs (AMD EPYC).", "r²SCAN+U single point with independent-particle optics (10 atoms, 588 k-points, 1 k-point for the optics, 26 empty bands, spin-polarised): 35 s on 4 vCPUs (AMD EPYC).", "Together these used 8.5 vCPU-minutes."]}}